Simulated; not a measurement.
{"formula": "Ta3H2", "space_group": "C2/m", "property": "optical response and colour of a metal", "method": {"name": "r²SCAN", "program": "dft", "known_error": "In our tests on 21 metals, its reflectance near 633 nm missed the measured one by 4 percentage points in the median, but by 19 to 28 in copper, TiN and AuAl₂, and in an earlier test by 38 in VN."}, "notes": ["The spectrum is that of independent particles, without local fields or spin–orbit coupling. The free electrons' damping isn't calculated, but taken as 0.1 eV. The transitions between bands are smeared by 0.1 eV, and their lifetimes, which would smooth peaks and dips, are left out.", "A reflectance is a flat surface's at normal incidence, and the colour is that of its mirror reflection in daylight. They and ε are means over polarisations. The film is free-standing and has that mean ε, and the sunlight is AM1.5G. The sphere is far smaller than the wavelength, and a value for a range is a mean over photon energy.", "The lowest plasmon is taken as the first energy at which ε₁ rises through zero with an ε₂ under 2, or under 5 if that zero is sharp. The strongest peak of energy loss can lie far higher. Over 8 eV ε₁ often grazes zero, so the plasmon can be many eV wide, and another zero could have counted. Its energy hasn't been tested against measurement."], "values": {"unscreened_plasma_energy_of_free_electrons_eV": 5.14, "least_unscreened_plasma_energy_over_polarisations_eV": 4.87, "polarisation_of_plasmon_and_onset": "in the direction in which the crystal conducts best", "lowest_plasmon_eV": 22.31, "interband_onset_eV": null, "reflectance_percent": {"450 nm": 51, "550 nm": 52, "633 nm": 53, "650 nm": 53}, "permittivity_at_633_nm": {"ε1": 3.5, "ε2": 22}, "interband_ε2": {"0.5 eV": 33, "0.75 eV": 29, "1 eV": 27, "1.25 eV": 27, "1.5 eV": 26, "2 eV": 22, "3 eV": 16, "5 eV": 16}, "colour_CIELAB": {"L*": 77, "a*": 0, "b*": 1, "C*": 1}, "sunlight_absorbed_by_an_opaque_piece_percent": 43, "daylight_through_a_10_nm_film_percent": 21, "width_of_hyperbolic_range_eV": 0.0, "absorption_of_a_small_sphere_in_water_um2_per_um3": {"400 to 700 nm": 13, "700 to 1350 nm": 5.1}, "mean_interband_ε2_from_800_to_2500_nm": 28}, "structure": {"cell": {"a": 8.453, "b": 4.797, "c": 2.906, "beta": 91.11}, "sites": [["Ta", "2a", 0, 0, 0], ["Ta", "4i", 0.3261, 0, 0.3279], ["H", "4h", 0, 0.2605, 0.5]], "relaxed_in": "r²SCAN", "starting_structure": "a calculated one from the Alexandria database"}, "ground_state": {"method": "r²SCAN", "program": "dft", "energy_above_hull_meV_per_atom": 12, "magnetic_order": "none"}, "notes_on_the_results": {"notes": ["The free electrons' plasma energy is 5.14 eV (5.5 at 41° from c, 5.0 along b and 4.9 at 40° from a). The plasmon is given for light polarised in the direction in which the crystal conducts best. That polarisation's ε₁ first rises through zero at 1.18 eV, but with an ε₂ of 28 that is too damped to count as a plasmon. The lowest zero that is sharp, or has little loss, is the plasmon at 22.31 eV.", "Up to 8 eV, the mean ε₂ of the transitions between bands has a local peak of 17 at 4.8 eV. For light polarised in the direction in which the crystal conducts best, the ε₂ of the transitions between bands is already over 1 at 0.3 eV, the lowest energy that is looked at, so no onset is given. A clear window, in which it stays under 1 just above the plasmon, is looked for only where the plasmon lies under 5 eV.", "At 633 nm, depending on the polarisation, the reflectance runs from 52 to 54%, a contrast of 3 points by the unrounded values.", "The absorption of a small sphere of it in water has no strong, clear peak between 0.5 and 5 eV, but rises to 33 μm² per μm³ by 5 eV. The sphere's plasmon needs ε₁ near −3.5 and a small ε₂.", "From 2.72 eV to 3.21 eV, ε₁ is negative for one polarisation and positive for another, and that is the widest of several such stretches. But to count as hyperbolic it has to be larger in size than ε₂ in both, and no such range is 0.05 eV wide. Within that stretch it comes nearest at 3.04 eV, where ε is −0.20 + 17i at 7° from c and 2.5 + 17i nearly perpendicular to the bc plane."]}, "run_times": {"this_property": ["r²SCAN single point with independent-particle optics (5 atoms, 1,056 k-points, 528-point k-mesh for the optics, 56 bands, k·p interpolation between the k-points): 69 s on 4 vCPUs (Intel Xeon)."]}}